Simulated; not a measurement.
{"formula": "RbTl2CrBr6", "space_group": "R-3", "property": "magnetocrystalline anisotropy and orbital moments", "method": {"name": "r²SCAN with spin–orbit coupling, in the projected form, by second variation", "program": "dft", "known_error": "On insulators with first-row d³ or high-spin d⁵ ions in our tests, it missed the measured anisotropy by up to 0.35 meV per magnetic atom. On eight of those in the DFT code, second variation missed by up to 0.13 meV, which was half of that crystal's measured value, and gave the wrong sign for one with a tiny anisotropy. r²SCAN has no unique form for spins that can tilt. On 60 random magnets with small cells, in the DFT code but with older PAW data and coarser k-meshes, the spin–orbit part in its multicollinear form, which we trust less, differed from the projected form's by a median of 21%, and had the other sign for 6. In the projected form, second variation came within 10% of self-consistent runs for 56 of the 58 of those that had both."}, "notes": ["With so heavy an element, second variation can be a third off a self-consistent result.", "The anisotropy is for 0 K, and includes the dipolar energy. We haven't tested the orbital moments against measurements.", "The remaining notes are on the crystal's structure and ground state.", "In our tests on five chlorides and bromides, the gap in r²SCAN with a U was up to 1.5 eV too narrow.", "r²SCAN+U+rVV10 can choose the wrong magnetic order, or give one to a crystal that really has none."], "caution": "Some of these results are doubtful; see the notes after them.", "values": {"anisotropy_constant_MJ_per_m3": 0.0086, "anisotropy_energy_meV_per_magnetic_atom": 0.018, "easy_axis": "c", "direction_is_clear_of_the_known_error": false, "spin_magnetisation_T": 0.1, "orbital_moments_μB": {"spins along c": {"Cr": 0.013, "Br": 0.003}, "spins along a": {"Cr": 0.013, "Br": 0.003}}}, "structure": {"cell": {"a": 8.28, "c": 16.943}, "sites": [["Rb", "3a", 0, 0, 0], ["Tl", "6c", 0, 0, 0.2626], ["Cr", "3b", 0, 0, 0.5], ["Br", "18f", 0.0343, 0.2643, 0.5855]], "relaxed_in": "r²SCAN+U+rVV10 (U = 1 eV on Cr)", "starting_structure": "a calculated one from the Alexandria database"}, "ground_state": {"method": "r²SCAN+U+rVV10", "program": "dft", "energy_above_hull_meV_per_atom": 54, "magnetic_order": "ferromagnetic"}, "notes_on_the_results": {"notes": ["Spin–orbit coupling is added to the collinear state by second variation. In r²SCAN the spin moments within atomic spheres are Cr 2.83 μB. This calculation leaves out the U, so its moments and gap differ from the ground state's. Without spin–orbit coupling, and on a rough k-mesh, the gap is about 2.1 eV.", "The easy axis comes out as c. Spins at right angles to it, along a, cost 0.0180 meV per magnetic atom more, so K = 0.0086 MJ/m³, to within about 0.0004 from the k-points and their smearing. K is less than semilocal functionals usually miss by in an insulator, so which direction is easier isn't settled.", "In meV per magnetic atom, the energy along a less that along c is made of +0.0173 from spin–orbit coupling in second variation and +0.0008 from the dipolar fields between the atoms (without a sample's shape). Half the change in each element's spin–orbit energy is Rb −0.0008, Tl −0.0011, Cr +0.0098, Br +0.0129. That splits what two elements cause together equally between them, and would add up to the first part if second order were exact.", "Orbital moments are means over a site's atoms, projected on orthogonalised (Löwdin) atomic orbitals, in second variation, and positive where parallel to the atom's spin.", "The anisotropy field 2|K|/M would be 0.208 T and the hardness 1.00, but no field, magnetic hardness or energy product is given as a value, since K's sign isn't settled.", "The dipolar part is summed over the spin density of the run without spin–orbit coupling. It leaves out each atom's field on itself, taking an atom to be all the points that lie nearest to it. With touching spheres as the atoms, it would be +0.0009 meV per magnetic atom, in place of +0.0008.", "In its projected form, r²SCAN sees the spin density only along the direction that is being tested, so a tilt of the spins away from that direction has no exchange field.", "The finest k-mesh has 216 points, with a smearing of 0.05 eV. The directions are compared by their free energies at that smearing. The PAW data and the cutoff, of 528 eV, are the defaults of the DFT code.", "The remaining notes are on the crystal's structure and ground state.", "The crystal's relaxation moved far from the starting structure.", "The crystal's relaxation began in space group R3 with 10 atoms in the primitive cell, and ended within 0.03 Å of the higher symmetry of space group R-3.", "The spins lie 7.4 Å or more apart and hardly couple, so they would be paramagnetic at all but the lowest temperatures."]}, "run_times": {"this_property": ["r²SCAN single point (10 atoms, 3×3×3 k-mesh, spin-polarised): 14 s on 4 vCPUs (Intel Xeon).", "NumPy and SciPy, dipolar sum over the spin density: 13 s on 4 vCPUs (Intel Xeon).", "r²SCAN single point with force-theorem magnetic anisotropy, continued from the converged state (10 atoms, 3×3×3 k-mesh, 6×6×6 k-mesh for the non-self-consistent bands, spin-polarised): 87 s on 4 vCPUs (Intel Xeon).", "Together these used 7.6 vCPU-minutes."]}}